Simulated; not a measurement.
{"formula": "NaYP2O7", "space_group": "P2_1", "property": "spin–orbit splittings at the band edges", "method": {"name": "r²SCAN with spin–orbit coupling", "program": "dft", "known_error": "In our tests on 11 semiconductors with no atom heavier than tellurium, r²SCAN's split-off energies were typically 5% under the measured ones (in Carrier and Wei, arXiv:cond-mat/0403409), while its gaps are usually too narrow, and its spin splittings have had only one test against measurement (Sakano et al., arXiv:1205.3005)."}, "notes": ["The bands, and so the gap, were made self-consistent with spin–orbit coupling, with no atom moved.", "Coordinates of k are in the reciprocal axes of the conventional cell.", "The remaining notes are on the crystal's structure and ground state.", "The gap in r²SCAN is typically 20 to 30% too narrow, by our tests."], "values": {"r²SCAN_gap_without_the_coupling_eV": 6.15, "r²SCAN_gap_with_the_coupling_eV": 6.15, "valence_top_at": "zone-boundary point k = (0.5, 0, −0.5)", "conduction_bottom_at": "Γ", "valence_spin_splitting_meV": 0, "valence_spin_splitting_coefficient_α_eV_Å": "under 0.05", "conduction_spin_splitting_meV": 0, "conduction_spin_splitting_coefficient_α_eV_Å": "under 0.05"}, "structure": {"cell": {"a": 7.081, "b": 5.326, "c": 8.679, "beta": 110.75}, "sites": [["Na", "2a", 0.1647, 0, 0.0526], ["Y", "2a", 0.2069, 0.5043, 0.7518], ["P", "2a", 0.1262, 0.5266, 0.3141], ["P", "2a", 0.4498, 0.478, 0.1887], ["O", "2a", 0.0233, 0.7451, 0.2018], ["O", "2a", 0.035, 0.2798, 0.2326], ["O", "2a", 0.1264, 0.5599, 0.4865], ["O", "2a", 0.2872, 0.5614, 0.0288], ["O", "2a", 0.3581, 0.1304, 0.7675], ["O", "2a", 0.3599, 0.5322, 0.3321], ["O", "2a", 0.4888, 0.1965, 0.1903]], "relaxed_in": "r²SCAN", "starting_structure": "a measured one from the Crystallography Open Database"}, "ground_state": {"method": "r²SCAN", "program": "dft", "energy_above_hull_meV_per_atom": 21, "magnetic_order": "none"}, "notes_on_the_results": {"notes": ["Without the coupling, neither edge is a threefold level that lies clear of the other bands, so no split-off energy is given.", "Spins at the valence edge: the band's two branches lie within 1 meV of each other. Near the zone-boundary point k = (0.5, 0, −0.5) they have no splitting that is linear in k, or one with a coefficient under 0.05 eV Å. The fit gives about 0.006, which is too small to be resolved here.", "Spins at the conduction edge: the band's two branches lie within 1 meV of each other. Near Γ they have no splitting that is linear in k, or one with a coefficient under 0.05 eV Å."]}, "run_times": {"this_property": ["r²SCAN+SOC single point with band energies (22 atoms, 36 k-points, with a search for the band edges over many further k-points): 80 s on 16 vCPUs (AMD EPYC)."]}}